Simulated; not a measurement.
{"formula": "HfTiO4", "space_group": "P-1", "property": "point defect", "of": {"defect": "Nb on Ti's site"}, "method": {"name": "r²SCAN supercell at one k-point, searched from several starting structures in PBEsol, relaxed in VASP, given its energies by single points in our DFT code, corrected for its size, and set against HSE06's band edges, with VASP's changes of energy in a larger supercell of 192 atoms", "program": "VASP 6.6.1 for the supercells' structures, with our DFT code for their energies, our DFT code for the band edges and the permittivity, our DFT code for the search for higher spins, and pydefect 0.10.1 for the correction", "known_error": "Twenty donors' levels were 0.15 eV from measured ones on average, but the seven deeper than 0.1 eV were 0.4 off and the worst 1.4; formation energies were 0.5 eV off for Schottky and Frenkel pairs, nearly all in halides, and a like calculation of neutral oxygen vacancies was 0.8 eV off; those tests had no larger supercell. All those tests but the oxygen vacancies' had VASP's energies for the supercells, and not our DFT code's. For those energies the cells weren't relaxed again in our DFT code, which would usually change the energies only slightly. A capture's relaxation and emission peak are more sensitive to that."}, "notes": ["Charges from +1 to −1 were calculated, in a supercell of 96 atoms whose images lie 10.7 Å apart. There, at one mean-value k-point, away from Γ, VASP relaxed 17 defect structures with PBEsol, and then, with r²SCAN, the best at each charge that the defect held. A relaxation stops, often at its first step in the second functional, once it is predicted to gain under 4 meV more in the first or 8 meV in the second, and that gain is counted. One that runs out of steps may have up to 50 meV left. The size correction (after Kumagai and Oba) uses a static permittivity of 18 to 30 by axis.", "Only the nearest neighbours are listed, so longer bonds may be left out. In such a compound of Ti, HSE06's gap may be too wide as well as too narrow, and the levels' depths err with it. The edges' error also passes into the formation energies of charged states, and of those with a shallow or localised carrier.", "The remaining notes are on the crystal's structure and ground state.", "In a wide-gap oxide of Ti, V, Nb, Ta, Mo or W, the gap in r²SCAN is typically 0 to 15% below the measured edge of absorption, by our tests."], "caution": "Some of these results are doubtful; see the notes after them.", "structure": {"cell": {"a": 4.88, "b": 5.021, "c": 5.354, "alpha": 94.65, "beta": 92.22, "gamma": 94.22}, "sites": [["Hf", "2i", 0.0248, 0.2801, 0.2184], ["Ti", "2i", 0.473, 0.2427, 0.6911], ["O", "2i", 0.218, 0.0831, 0.8826], ["O", "2i", 0.2474, 0.5915, 0.0779], ["O", "2i", 0.2557, 0.524, 0.5628], ["O", "2i", 0.291, 0.0434, 0.3849]], "relaxed_in": "r²SCAN", "starting_structure": "an ordered model of a disordered alloy, made by putting other elements into a structure from the Materials Project or the Crystallography Open Database and relaxing it with the learned potential PET-OMat"}, "values": {"host_band_gap_eV": 4.92, "stable_charges": null, "transition_levels": [{"charges": "+1/0", "above_valence_band_eV": 4.13, "below_conduction_band_eV": 0.79}], "formation_energy_with_fermi_level_at_valence_band_top_eV": {"+1": -3.42, "0": 0.7}, "formation_energy_with_fermi_level_in_mid_gap_eV": -0.97, "growth_for_these_energies": {"favours_the_defect": "most", "chemical_potentials_from_elements_at_0_K_eV": {"Nb": -2.4, "Ti": -3.81}, "in_equilibrium_with": ["the phases into which the crystal would decompose, in its place", "solid TiO₂ from the Materials Project", "solid Ti₁₅NbO₃₂ from the Materials Project"]}, "unpaired_electrons": {"+1": 0, "0": 1}, "capture_of_a_carrier": {"charge_before": 0, "captures": "hole", "zero_phonon_line_eV": 4.13, "relaxation_energy_eV": 0.72, "mean_phonon_energy_meV": 84, "huang_rhys_factor": 8.6, "classical_barrier_to_nonradiative_capture_eV": 4.02, "emission_peak_if_radiative_eV": 3.4, "emission_width_at_300_K_eV": 0.6}}, "ground_state": {"method": "r²SCAN", "program": "our DFT code", "energy_above_hull_meV_per_atom": 16, "magnetic_order": "none"}, "notes_on_the_results": {"notes": ["Aligned by the mean electrostatic potential, HSE06's valence-band top lies 0.67 eV below r²SCAN's, and its conduction-band bottom 0.63 eV above r²SCAN's, whose gap is 3.61 eV with the supercell's settings. These values leave out spin–orbit coupling, which hardly changes the ground state's gap. Unless it is said below, a deep level stays put while those edges move, so its depth changes by that edge's shift.", "The formation energies and levels are from single points in our DFT code with r²SCAN, at the same k-point, on the structures that VASP relaxed: the perfect cell's and the defect's at charges of +1, 0 and −1. The elements' energies are our DFT code's too, as the chemical potentials are. The structures, the spins, the orbitals that decide which states count, the changes in the larger supercell and the relaxation that follows a capture are VASP's. So are r²SCAN's own gap and band edges above, and the energy by which the perfect crystal traps a carrier, which therefore compares only roughly with the energies here.", "With r²SCAN, VASP also relaxed the states that are stable or nearly so in a larger supercell, of 192 atoms whose images lie 13.5 Å apart, and corrected them likewise. That changed their energies by +0.01 eV at +1 and −0.01 eV at 0. The results include those changes, while the structures, the relaxation that follows a capture and any other state's energy are the first cell's. Counting from the valence-band top, the first cell alone gave (+1/0) at 4.15 eV.", "It isn't known whether the defect can turn negative.", "At a charge of +1, it has 6 O at 1.88 to 2.27 Å, where Ti had 6 O at 1.82 to 2.27 Å. At a charge of 0, with one unpaired electron and 73% of the atoms' spin on one Nb, it has 6 O at 1.95 to 2.26 Å, where Ti had 6 O at 1.82 to 2.27 Å.", "These energies put the crystal 16 meV per atom above its competing phases of other formulas, which is within the functional's error, so it is taken as level with them, which narrows the chemical potentials' range or fixes them.", "Where a closed shell's last filled and first empty orbitals lay close in energy and were at least partly localised, our DFT code relaxed it in r²SCAN both without spin and as a triplet, in the first supercell. For the charge of −1, where they lay 0.02 eV apart, the triplet was then relaxed in VASP too, and there it lies 0.96 eV lower than the closed shell once the spread carriers have moved with the band edges (0.33 eV lower before), and so takes its place. The spins' order may differ in the larger supercell, where they weren't compared. No state with opposed spins and no net moment was sought.", "At a charge of 0 the defect can capture a hole from the valence-band top, which frees 4.13 eV. The atoms then move, by 1.6 amu^½ Å in mass-weighted distance, and give 0.72 eV to phonons, so the emission peaks at 3.40 eV. Of that relaxation, 0.29 eV is the correction for the cell's size, mostly for the ions' polarisation beyond it. The motion and its forces are only those within the cell. By the forces that set off that motion, the phonons' mean energy is 84 meV, and so the Huang–Rhys factor is 8.6. That makes the band 0.58 eV wide at half its height in the cold, and 0.60 eV at 300 K. The two states' parabolas cross 4.0 eV up, which is the classical barrier to capture without light. Any error in HSE06's gap passes into these energies. Stiff modes rule the phonons' mean energy, so the Huang–Rhys factor is a lower bound. This isn't the light of a transition within Nb's own d or f shells, which wasn't calculated. The hole is taken from its band's edge, though by this method it first traps itself in this crystal, by 0.48 eV, which would lower the zero-phonon line by as much. In our tests in GaN, this method's emission peaks were 0.15 to 0.9 eV too low.", "Where Nb has a partly filled d or f shell, its levels are less sure, since r²SCAN misplaces such a shell. At a charge of −1 the extra electrons spread widely from each of the search's usual starting structures that settled in PBEsol, whose conduction band lies too low. A DX centre isn't ruled out.", "This method gives each carrier all of its band edge's move from r²SCAN to HSE06, or none of it, though a carrier may really take a part. Carriers in a wide orbital are given all of it, which raises the calculated state by 0.6 eV at a charge of −1, and may be too much. So the energy at a charge of −1 turns on that, and isn't settled. That leaves the list of stable charges unsettled.", "These numbers aren't settled, and are only for information. The charges that came out stable are +1 and 0. With the Fermi level at the valence-band top, the formation energy came out at 5.63 eV at a charge of −1.", "O₂ is taken as no richer than at 1000 K and 1 bar, and all else is at 0 K. With the Fermi level less than 3.42 eV above the valence-band top its energy is below zero, so it would form until it had pushed the Fermi level back."]}, "run_times": {"this_property": ["Our DFT code, r²SCAN single point, 5 runs: from 9 s (12 atoms, 80 k-points) to 1.9 min (96 atoms, 1 k-point, spin-polarised, charged cell) on 4 vCPUs (Intel Xeon), summing to 5.2 min.", "Our DFT code, HSE06 single point with band energies (12 atoms, 48 k-points, bands at 8 k-points): 93 s on 16 vCPUs (AMD EPYC).", "Our DFT code, r²SCAN single point with band energies (12 atoms, 160 k-points, bands at 4 k-points): 17 s on 4 vCPUs (Intel Xeon 6975P-C).", "Our DFT code, r²SCAN DFPT Γ-point phonons, permittivity and Born charges with their ground state (12 atoms, 80 k-points, further k-points of its own for the field's response): 1.7 min on 4 vCPUs (Intel Xeon Platinum 8488C).", "pydefect, finite-size charge corrections, 22 runs: 2 to 4 s each on 4 vCPUs, summing to 51 s.", "Our DFT code, r²SCAN relaxation of a supercell's atoms, to compare its spins, 2 runs (96 atoms, 1 k-point): 5.4 min (3 steps) and 17 min (spin-polarised, 7 steps) on 4 vCPUs (Intel Xeon).", "Its runs, timed or not, include those on the perfect crystal, and any on an element, but not those behind its hull of competing phases."]}}